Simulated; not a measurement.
{"formula": "CoPtTe4", "space_group": "C2/m", "property": "one free layer's structure and bands, and the energy to peel it off the crystal", "method": {"name": "r²SCAN+rVV10", "program": "dft", "known_error": "In our tests its exfoliation energies lay within the wide scatter of measurements for three crystals and 35% under the one measurement for a fourth, and of gapless layers only graphene has been compared, whose work function it put 0.3 eV too low."}, "notes": ["Energies are for each Å² that the layer has in the crystal.", "The layer's values leave out spin–orbit coupling.", "The shortest contact between the crystal's layers is Te–Te.", "The layer was relaxed with about 14 Å of vacuum between its images, keeping its symmetry, and wasn't tested for distortions or unstable vibrations. Its cell is converged to about 0.3% by its stress, with any steps made between relaxations in fixed cells.", "The space group and the ground state are the bulk crystal's, as are the sizes of the errors in the later notes, though their warnings about the method hold for the layer too."], "caution": "Some of these results are doubtful; see the notes after them.", "values": {"exfoliation_energy_meV_per_Å2": 36.6, "exfoliation_energy_meV_per_atom": 163, "exfoliation_energy_from_a_better_stacking_meV_per_Å2": 37.2, "layer_band_gap_eV": 0.0, "layer_states_at_fermi_level_per_eV_per_atom": 0.31, "layer_work_function_eV": 5.1, "layer_magnetic_order": "none", "layer_thickness_between_outermost_nuclei_Å": 2.94, "layer_strain_when_freed_percent": -4.2, "layer_spacing_in_the_crystal_Å": 5.35, "shortest_contact_between_layers_Å": 3.46}, "structure": {"free_layer": {"layer_group_in_its_standard_setting": "p2/m11", "cell": {"a": 3.749, "b": 6.521, "gamma": 90.0}, "columns": ["element", "x", "y", "height_Å"], "atoms": [["Co", 0.0, 0.0, 0.0], ["Pt", 0.5, 0.5, 0.0], ["Te", 0.0, 0.316, -1.47], ["Te", 0.5, 0.8479, -1.437], ["Te", 0.5, 0.1521, 1.437], ["Te", 0.0, 0.684, 1.47]], "relaxed_in": "r²SCAN+rVV10"}, "bulk_crystal": {"cell": {"a": 12.658, "b": 3.914, "c": 6.809, "beta": 122.32}, "sites": [["Co", "2a", 0, 0, 0], ["Pt", "2d", 0, 0.5, 0.5], ["Te", "4i", 0.1242, 0, 0.8054], ["Te", "4i", 0.3778, 0, 0.7248]], "relaxed_in": "r²SCAN+rVV10", "starting_structure": "a calculated one, made by putting other elements into a structure from the Materials Project or the Crystallography Open Database and relaxing it with the learned potential PET-OMat"}}, "ground_state": {"method": "r²SCAN+rVV10", "program": "dft", "energy_above_hull_meV_per_atom": 9, "magnetic_order": "none"}, "notes_on_the_results": {"notes": ["By an estimate from runs of rigid layers, the crystal would gain 0.5 meV/Å² by sliding its layers to another stacking."]}, "run_times": {"this_property": ["r²SCAN+rVV10 single point, 13 runs (6 atoms): from 22 s to 36 s (both of those: 1,456 k-points) on 16 vCPUs (AMD EPYC), summing to 6.2 min.", "r²SCAN+rVV10 single point, 2 runs (6 atoms, cell with vacuum): 24 s (112 k-points) and 25 s (135 k-points) on 4 vCPUs (AMD EPYC).", "r²SCAN+rVV10 relaxation in a fixed cell, 8 runs (6 atoms, 112 k-points, cell with vacuum): from 10 s (4 steps) to 20 s (5 steps) on 16 vCPUs (AMD EPYC), summing to 1.8 min.", "r²SCAN+rVV10 single point with band energies (6 atoms, 135 k-points, bands at 161 k-points, cell with vacuum): 13 s on 16 vCPUs (AMD EPYC).", "Together these used 2.3 vCPU-hours."]}}